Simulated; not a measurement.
{"material": "amorphous SiO₂/largely crystalline HfO₂ with an oxide layer of 75% Ta and 25% Pm", "family": "dipole layers between amorphous silica and largely crystalline hafnia", "design": {"dopant": "Pm", "codopant": "Ta", "share": 75}, "added_cations_1e14_per_cm2": {"Pm": 1.81, "Ta": 5.44}, "method": "Learned potentials made this structure. NEP89 quenched the two films, and PET-MAD relaxed them, and then, with every mass set to 25 u, melted the middle of the stack at 5000 K, held it at 3200 K for 4.5 ps, cooled it to 1400 K in 9 ps and then to 100 K, and relaxed it. r²SCAN in our DFT code at 500 eV (PAW, Γ point, dipole correction) then relaxed it for up to 12 steps, towards 0.12 eV/Å. Atoms tagged 0 stayed where the potentials put them, and those tagged 2 moved as one body. The undoped stacks' and crystalline oxides' values were calculated beforehand in our DFT code, with the same PAW files. A threshold shift is the vacuum step of a blank, which is the same stack with a layer of HfO₂, less this stack's. The learned potential is poor for open 4f shells, so it melted La in place of Pm, and only the DFT relaxation tells the two apart. There Pm is trivalent, with its 4f electrons held in the core, so their levels are left out of the gap.", "check_against_measurements": "This method missed its check: for six elements, differences between mean shifts were 0.32 V off, where 0.25 was allowed and predicting no change gives 0.44. That supports a large change's direction, and not its size. The other quantities are unchecked. No measured shift was compared for Pm.", "limits": "There is no silicon channel, gate metal or fixed charge, and the layer was put at the interface by hand. The potentials have no explicit long-range electrostatics. PET-MAD's energies favour large dipoles more than r²SCAN's do, so it probably exaggerates differences between layers. The slab's free faces can set its gap. The melt's height is fixed by an assumed volume for each oxide, which the added thickness mostly repeats.", "note": "This is one small glass. Its step scatters from glass to glass by 0.6 to 1.2 V, depending on the layer, so only the mean of many is a prediction. A state's shares are as our DFT code divides it among the atoms, and another division would give other shares.", "caution": "Some of these results are doubtful; see the notes after them.", "zero_of_the_shifts": "The blank only adds HfO₂ to HfO₂, which should shift nothing, yet its vacuum step lies 0.26 ± 0.05 V from that of the stack with no layer, for an unknown cause. So the zero of these shifts is unsure by about that much, and those from the blank were mostly more negative than the measured ones. This layer's mean shift is negative from the blank and positive from the stack with no layer, so the calculation doesn't show which way it moves a threshold.", "threshold_shift_of_all_cells_V": {"mean": -0.23, "standard_error": 0.068, "cells": 128, "mean_from_the_stack_with_no_layer": 0.035}, "r2SCAN": {"vacuum_step_hafnia_less_silica_eV": -1.644, "slab_gap_eV": 3.864, "highest_filled_state_shares": {"O": 0.94, "Si": 0.0, "Hf": 0.05, "Ta": 0.0, "Pm": 0.0}, "lowest_empty_state_shares": {"O": 0.36, "Si": 0.0, "Hf": 0.15, "Ta": 0.47, "Pm": 0.02}, "threshold_shift_V": 0.553, "largest_force_left_eV_per_angstrom": 0.114, "dopants": {"Pm": {"effective_coordination_number": 6.03, "oxygen_bond_angstrom": 2.44, "share_of_its_oxygens_on_Si": 0.25, "share_of_its_oxygens_on_Hf": 0.5}, "Ta": {"effective_coordination_number": 4.85, "oxygen_bond_angstrom": 1.93, "share_of_its_oxygens_on_Si": 0.21, "share_of_its_oxygens_on_Hf": 0.61}}, "Si_O_Si_bridges": 44, "oxygens_on_one_Si": 8, "O_O_bonds": 0}, "structure_from_the_learned_potentials": {"cell_angstrom": [10.5, 10.5, 30.0], "elements": "O O O Si O O Si Si O O O O O O Si O O Si Si O O O Si O O Si Si Si Si O O O Si Si O O O O O O O O O Si O Si O O O O O O Si Si Si O Si O Si O Si O O Si O Si Si O O O O O O O Hf Hf O O O Hf O O O Hf O Hf Hf O O O O Hf O Hf O O Hf O Hf O Hf O O Hf O Hf O O O O O O Hf O O O O Hf Hf Hf O O O O O Hf O Hf O O O Hf Hf Hf O O Hf O Hf O O O O O Ta O O O Pm Ta Pm O O O O Ta O Ta O O O O O Ta O O Ta O O O", "tags": "01010100010011000111100111110000001010000111001100110011100000001111001121211112211112222111111121111222212212222111221122211112121121122122112111111111111111111111111111", "positions_angstrom": [[1.491, 1.993, 8.965], [2.552, 3.916, 10.607], [9.067, 2.102, 5.459], [6.499, 9.323, 10.737], [9.126, 8.83, 7.617], [2.532, 6.225, 12.058], [10.117, 4.784, 8.341], [3.852, 3.66, 6.628], [1.049, 8.034, 7.683], [5.543, 8.451, 9.844], [8.272, 7.332, 5.616], [5.706, 0.946, 8.186], [7.324, 2.006, 10.087], [0.42, 10.093, 9.15], [5.2, 6.271, 7.243], [8.322, 10.027, 5.421], [3.523, 3.583, 8.188], [0.706, 0.944, 9.973], [2.182, 4.67, 11.973], [0.594, 4.509, 12.306], [9.778, 9.006, 12.232], [2.605, 4.09, 5.716], [10.39, 8.672, 8.619], [1.45, 0.626, 11.363], [9.132, 6.293, 11.887], [8.549, 2.046, 11.189], [9.264, 10.243, 13.221], [9.708, 4.803, 11.497], [1.323, 4.971, 6.09], [8.034, 4.657, 5.813], [4.728, 7.453, 6.237], [4.507, 6.543, 8.69], [7.152, 0.854, 8.937], [3.943, 8.838, 6.533], [3.08, 8.104, 10.529], [4.949, 4.838, 6.538], [10.089, 4.798, 9.926], [9.481, 3.463, 7.637], [6.614, 1.457, 5.74], [8.233, 0.871, 7.718], [0.058, 4.29, 5.351], [7.536, 9.997, 9.712], [4.302, 4.197, 15.316], [4.116, 7.983, 9.317], [1.112, 4.947, 7.718], [1.286, 8.006, 6.071], [9.851, 1.744, 10.308], [3.906, 1.734, 10.146], [4.82, 10.1, 6.106], [6.773, 6.34, 7.504], [8.67, 3.578, 11.783], [9.797, 7.839, 9.901], [9.26, 3.594, 6.02], [5.319, 1.043, 6.596], [2.865, 2.794, 9.448], [4.634, 7.826, 12.769], [4.652, 1.324, 11.535], [9.29, 6.03, 7.701], [9.034, 8.709, 5.992], [0.013, 8.662, 5.343], [8.076, 6.075, 6.62], [2.578, 8.879, 5.682], [1.52, 6.485, 5.593], [8.101, 0.973, 6.095], [7.457, 8.279, 11.593], [3.194, 7.706, 12.114], [9.083, 7.85, 11.354], [2.195, 8.745, 12.922], [3.565, 8.89, 8.112], [4.25, 2.17, 6.2], [5.658, 0.026, 11.437], [8.446, 0.901, 12.352], [6.776, 5.303, 23.951], [6.407, 3.58, 20.57], [4.064, 5.54, 24.051], [1.338, 7.548, 16.647], [0.163, 0.389, 13.736], [10.127, 1.169, 18.222], [8.901, 5.99, 19.136], [4.181, 1.637, 24.09], [8.088, 0.188, 24.093], [2.554, 0.376, 14.986], [3.722, 1.784, 19.852], [4.826, 5.013, 17.193], [6.254, 9.292, 15.994], [6.846, 7.23, 23.264], [1.282, 3.496, 22.482], [5.143, 7.253, 24.484], [10.362, 3.42, 24.07], [0.605, 10.156, 20.742], [2.684, 7.131, 21.177], [9.592, 0.852, 20.167], [1.817, 3.944, 20.574], [4.105, 10.221, 19.893], [8.244, 1.148, 21.708], [4.621, 8.264, 19.235], [9.439, 9.01, 23.886], [0.792, 9.464, 16.639], [4.622, 6.618, 20.474], [1.6, 6.253, 15.009], [8.428, 7.652, 20.372], [7.905, 7.988, 24.657], [8.192, 6.113, 22.12], [9.055, 5.04, 23.645], [5.572, 1.887, 22.657], [10.234, 4.68, 19.916], [2.595, 2.046, 23.009], [4.775, 5.327, 22.236], [9.801, 7.284, 16.777], [2.21, 4.952, 23.488], [2.859, 10.429, 24.25], [8.364, 8.944, 22.176], [6.266, 3.808, 22.503], [4.558, 10.418, 17.795], [3.245, 9.711, 21.728], [8.801, 9.485, 19.433], [10.138, 6.7, 24.13], [4.054, 8.867, 23.72], [2.772, 3.353, 18.823], [2.582, 10.489, 16.955], [4.512, 3.587, 24.565], [5.372, 10.448, 24.21], [7.9, 3.227, 23.549], [6.53, 7.002, 20.587], [5.982, 5.335, 13.221], [7.584, 2.944, 16.458], [9.393, 3.004, 20.049], [9.266, 1.732, 23.427], [5.399, 2.661, 12.099], [0.087, 0.282, 24.038], [1.466, 7.121, 18.526], [5.828, 2.162, 19.36], [6.708, 0.047, 22.585], [1.468, 8.332, 20.062], [1.002, 3.303, 15.398], [2.758, 7.28, 23.946], [1.568, 0.15, 22.517], [4.16, 5.285, 19.131], [1.174, 6.758, 22.739], [5.679, 8.701, 22.317], [0.247, 1.762, 21.935], [10.444, 5.0, 22.034], [0.716, 8.726, 22.853], [5.954, 0.395, 20.434], [0.084, 2.639, 17.038], [6.552, 2.944, 14.748], [2.016, 1.953, 17.471], [10.45, 7.258, 20.861], [8.858, 9.814, 16.839], [1.982, 0.078, 13.201], [6.509, 7.666, 14.068], [8.41, 9.585, 14.41], [5.089, 6.809, 16.343], [3.622, 0.942, 12.704], [0.775, 3.955, 18.324], [5.294, 3.773, 13.643], [9.207, 4.116, 16.952], [8.251, 6.207, 17.129], [7.785, 6.257, 15.359], [3.272, 8.518, 16.605], [7.178, 7.635, 17.82], [2.706, 4.862, 17.021], [7.161, 1.724, 17.938], [2.321, 4.572, 15.178], [6.802, 4.683, 17.339], [9.175, 1.768, 15.982], [5.177, 8.513, 17.242], [2.327, 9.824, 18.948], [3.023, 4.051, 13.276], [4.661, 3.083, 17.923]]}, "structure_after_r2SCAN": {"cell_angstrom": [10.5, 10.5, 30.0], "elements": "O O O Si O O Si Si O O O O O O Si O O Si Si O O O Si O O Si Si Si Si O O O Si Si O O O O O O O O O Si O Si O O O O O O Si Si Si O Si O Si O Si O O Si O Si Si O O O O O O O Hf Hf O O O Hf O O O Hf O Hf Hf O O O O Hf O Hf O O Hf O Hf O Hf O O Hf O Hf O O O O O O Hf O O O O Hf Hf Hf O O O O O Hf O Hf O O O Hf Hf Hf O O Hf O Hf O O O O O Ta O O O Pm Ta Pm O O O O Ta O Ta O O O O O Ta O O Ta O O O", "tags": "01010100010011000111100111110000001010000111001100110011100000001111001121211112211112222111111121111222212212222111221122211112121121122122112111111111111111111111111111", "positions_angstrom": [[1.491, 1.993, 8.965], [2.517, 3.923, 10.566], [9.067, 2.102, 5.459], [6.47, 9.323, 10.717], [9.126, 8.83, 7.617], [2.605, 6.153, 12.111], [10.117, 4.784, 8.341], [3.852, 3.66, 6.628], [1.049, 8.034, 7.683], [5.504, 8.457, 9.84], [8.272, 7.332, 5.616], [5.706, 0.946, 8.186], [7.314, 2.005, 10.079], [0.401, 10.1, 9.135], [5.2, 6.271, 7.243], [8.322, 10.027, 5.421], [3.523, 3.583, 8.188], [0.682, 0.953, 9.951], [2.149, 4.631, 11.953], [0.559, 4.529, 12.287], [9.725, 8.983, 12.196], [2.605, 4.09, 5.716], [10.39, 8.672, 8.619], [1.411, 0.61, 11.339], [9.08, 6.281, 11.866], [8.527, 2.035, 11.189], [9.182, 10.196, 13.196], [9.669, 4.794, 11.485], [1.323, 4.971, 6.09], [8.034, 4.657, 5.813], [4.728, 7.453, 6.237], [4.507, 6.543, 8.69], [7.152, 0.854, 8.937], [3.943, 8.838, 6.533], [3.027, 8.033, 10.506], [4.949, 4.838, 6.538], [10.068, 4.792, 9.923], [9.481, 3.463, 7.637], [6.614, 1.457, 5.74], [8.233, 0.871, 7.718], [0.058, 4.29, 5.351], [7.522, 9.982, 9.698], [4.14, 3.98, 15.251], [4.088, 7.969, 9.313], [1.112, 4.947, 7.718], [1.286, 8.006, 6.071], [9.832, 1.749, 10.307], [3.86, 1.69, 10.114], [4.82, 10.1, 6.106], [6.773, 6.34, 7.504], [8.648, 3.564, 11.785], [9.794, 7.82, 9.886], [9.26, 3.594, 6.02], [5.319, 1.043, 6.596], [2.856, 2.789, 9.434], [4.605, 7.907, 12.719], [4.595, 1.286, 11.509], [9.29, 6.03, 7.701], [9.034, 8.709, 5.992], [0.013, 8.662, 5.343], [8.076, 6.075, 6.62], [2.578, 8.879, 5.682], [1.52, 6.485, 5.593], [8.101, 0.973, 6.095], [7.413, 8.25, 11.562], [3.169, 7.672, 12.099], [9.043, 7.829, 11.317], [2.106, 8.661, 12.884], [3.565, 8.89, 8.112], [4.25, 2.17, 6.2], [5.654, 0.037, 11.408], [8.393, 0.879, 12.338], [6.353, 4.916, 23.779], [6.034, 3.17, 20.412], [3.641, 5.154, 23.879], [0.969, 7.37, 16.449], [0.088, 0.317, 13.71], [9.801, 0.874, 18.082], [8.555, 5.657, 18.956], [3.758, 1.251, 23.919], [7.665, -0.198, 23.921], [2.47, 0.283, 14.926], [3.394, 1.418, 19.721], [4.588, 4.654, 17.18], [6.005, 8.886, 15.865], [6.423, 6.844, 23.093], [0.859, 3.11, 22.31], [4.72, 6.866, 24.312], [9.939, 3.034, 23.898], [0.216, 9.787, 20.562], [2.27, 6.765, 21.013], [9.215, 0.52, 19.998], [1.431, 3.589, 20.44], [3.722, 9.87, 19.772], [7.845, 0.76, 21.538], [4.236, 7.912, 19.078], [9.016, 8.624, 23.714], [0.475, 9.312, 16.426], [4.226, 6.291, 20.352], [1.403, 5.931, 15.026], [8.016, 7.317, 20.162], [7.482, 7.602, 24.486], [7.768, 5.727, 21.948], [8.631, 4.653, 23.473], [5.148, 1.5, 22.486], [9.85, 4.328, 19.764], [2.172, 1.66, 22.837], [4.351, 4.941, 22.064], [9.435, 7.141, 16.643], [1.787, 4.566, 23.316], [2.436, 10.043, 24.078], [7.94, 8.557, 22.004], [5.843, 3.422, 22.331], [4.254, 10.122, 17.696], [2.823, 9.318, 21.561], [8.442, 9.169, 19.226], [9.714, 6.313, 23.959], [3.631, 8.48, 23.548], [2.456, 3.021, 18.732], [2.297, 10.243, 16.842], [4.088, 3.201, 24.393], [4.949, 10.061, 24.039], [7.476, 2.841, 23.377], [6.137, 6.661, 20.456], [5.772, 5.356, 13.157], [7.348, 2.652, 16.337], [8.982, 2.674, 19.901], [8.842, 1.346, 23.256], [5.311, 2.649, 12.023], [-0.337, -0.104, 23.866], [1.139, 6.853, 18.286], [5.531, 1.733, 19.192], [6.285, -0.339, 22.413], [1.082, 7.982, 19.886], [0.794, 2.975, 15.249], [2.334, 6.894, 23.774], [1.145, -0.236, 22.345], [3.803, 4.898, 19.075], [0.751, 6.371, 22.567], [5.256, 8.315, 22.146], [-0.168, 1.383, 21.757], [10.03, 4.626, 21.87], [0.293, 8.34, 22.682], [5.592, -0.028, 20.302], [-0.177, 2.342, 16.858], [6.449, 2.88, 14.594], [1.694, 1.641, 17.379], [10.056, 6.894, 20.656], [8.628, 9.659, 16.742], [1.911, 0.002, 13.149], [6.474, 7.637, 13.908], [8.268, 9.472, 14.312], [4.644, 6.469, 16.405], [3.581, 0.842, 12.67], [0.435, 3.619, 18.204], [5.157, 3.754, 13.562], [8.959, 3.822, 16.733], [7.91, 5.994, 17.004], [7.411, 6.105, 15.254], [2.932, 8.286, 16.418], [6.818, 7.308, 17.801], [2.479, 4.336, 16.967], [6.91, 1.354, 17.787], [2.134, 4.249, 15.119], [6.57, 4.385, 17.221], [8.902, 1.446, 15.828], [4.82, 8.208, 17.112], [1.973, 9.493, 18.798], [2.911, 3.876, 13.212], [4.402, 2.71, 17.83]]}, "notes_on_the_results": {"known_limit": "Where our DFT code holds a lanthanide's 4f shell in the core, it uses pslibrary's PAW files with an added f projector. That projector was set by agreement with VASP, so a repeat in VASP isn't wholly independent. "}, "run_times": ["melt and quench of 2 cells with the learned potential PET-MAD, 64 runs (170 atoms): 2,063 to 6,745 s each on 4 vCPUs (AMD EPYC, Intel Xeon).", "r²SCAN relaxation in our DFT code, 128 runs (170 atoms): 132 to 729 s each on 16 vCPUs (AMD EPYC, Intel Xeon).", "HSE06 single point in our DFT code, 4 runs (170 atoms): 686 to 1,830 s each on 16 vCPUs (AMD EPYC, Intel Xeon)."]}